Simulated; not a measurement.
{"formula": "KYGeS4", "space_group": "P2_1", "property": "Seebeck coefficient against doping and temperature", "of": {"carriers": "electrons"}, "method": {"name": "Boltzmann equation at a constant relaxation time, on r²SCAN's bands with spin–orbit coupling and without rVV10", "program": "The DFT code and BoltzTraP2 26.3.1", "known_error": "In our only tests with gaps over 1 eV in r²SCAN, on three oxides and TiCoSb, whose gaps reach 2.2 eV, it fell short of all 14 measured coefficients, typically by a third. Our checks add no k-points between the lines that a note describes, so a value can occasionally be off by several times what they show, above all where many bands cross near an edge, as in a supercell."}, "notes": ["Each mass is that of one parabolic band with as many electrons and the same conductivity or Seebeck coefficient.", "While one sign of carrier conducts, the coefficient depends on how the relaxation time changes with energy, and not on its length. The second set of values has scattering in proportion to the density of states, which in doped crystals missed measurements by more, nearly always falling short, and sometimes had the wrong sign.", "The highest power factor is sought among the dopings of 10¹⁷ to 10²¹ per cm³ that give the coefficient the carriers' own sign, and leave the Fermi level within 0.5 eV of the gap.", "Doping only moves the Fermi level in the static crystal's bands, which is crude at 10²¹ per cm³. Phonon drag and polarons are left out, and whether the crystal can be so doped or so heated isn't calculated.", "The remaining notes are on the crystal's structure and ground state.", "The gap in r²SCAN+rVV10 is typically 20 to 30% too narrow, by our tests."], "caution": "Some of these results are doubtful; see the notes after them.", "structure": {"cell": {"a": 6.462, "b": 6.639, "c": 8.515, "beta": 107.81}, "sites": [["K", "2a", 0.2393, 0, 0.4375], ["Y", "2a", 0.2698, 0.0158, 0.9476], ["Ge", "2a", 0.2782, 0.4812, 0.1777], ["S", "2a", 0.0667, 0.4173, 0.9247], ["S", "2a", 0.0764, 0.4787, 0.3411], ["S", "2a", 0.4717, 0.7417, 0.7773], ["S", "2a", 0.4859, 0.752, 0.2057]], "relaxed_in": "r²SCAN+rVV10", "starting_structure": "a calculated one from the Materials Project"}, "values": {"net_doping_per_cm3": [1e+18, 1e+19, 1e+20, 1e+21], "seebeck_coefficient_microvolt_per_K": {"300 K": [-621, -424, -233, -66], "600 K": [-694, -496, -298, -103], "900 K": [-726, -527, -329, -130]}, "seebeck_coefficient_with_scattering_by_density_of_states_microvolt_per_K": {"300 K": [-569, -372, -183, -85], "600 K": [-678, -480, -287, -116], "900 K": [-722, -524, -327, -133]}, "seebeck_coefficient_by_axis_microvolt_per_K": {"best conducting": {"300 K": [-635, -438, -247, -71], "600 K": [-703, -504, -306, -106], "900 K": [-729, -531, -332, -130]}, "second": {"300 K": [null, null, null, null], "600 K": [null, null, null, null], "900 K": [null, null, null, null]}, "third": {"300 K": [null, null, null, null], "600 K": [null, null, null, null], "900 K": [null, null, null, null]}}, "conductivity_over_relaxation_time_1e18_per_ohm_m_s": {"300 K": [0.02, null, null, null], "600 K": [null, null, null, null], "900 K": [null, null, null, null]}, "conductivity_over_relaxation_time_by_axis_1e18_per_ohm_m_s": {"best conducting": {"300 K": [0.048, 0.48, 4.7, 40], "600 K": [0.042, 0.42, 4.2, 37], "900 K": [0.038, 0.38, 3.8, 35]}, "second": {"300 K": [null, null, null, null], "600 K": [null, null, null, null], "900 K": [null, null, null, null]}, "third": {"300 K": [null, null, null, null], "600 K": [null, null, null, null], "900 K": [null, null, null, null]}}, "fermi_level_above_the_conduction_band_bottom_eV": {"300 K": [-0.13, -0.07, 0.0, 0.1], "600 K": [-0.31, -0.19, -0.07, 0.1], "900 K": [-0.5, -0.33, -0.14, 0.08]}, "conductivity_mass_in_electron_masses": {"300 K": [1.4, null, null, null], "600 K": [null, null, null, null], "900 K": [null, null, null, null]}, "seebeck_mass_in_electron_masses": {"300 K": [2.7, 2.7, 2.7, 2.3], "600 K": [2.4, 2.4, 2.3, 1.9], "900 K": [2.0, 2.0, 2.0, 1.7]}, "highest_power_factor_over_relaxation_time_1e10_W_per_m_K2_s": {"300 K": null, "600 K": null, "900 K": null}, "doping_at_that_power_factor_per_cm3": {"300 K": null, "600 K": null, "900 K": null}, "seebeck_coefficient_at_that_power_factor_microvolt_per_K": {"300 K": null, "600 K": null, "900 K": null}, "gap_of_these_bands_eV": 2.81}, "ground_state": {"method": "r²SCAN+rVV10", "program": "dft", "energy_above_hull_meV_per_atom": 0, "magnetic_order": "none"}, "notes_on_the_results": {"notes": ["The bands have a gap of 2.81 eV, against a gap of 2.82 eV without spin–orbit coupling.", "Within 0.3 eV of their bottom, the conduction bands have minima at the zone-boundary point k = (0.5, 0, 0) (one valley) and at the zone-boundary point k = (0, 0, 0.5) (one valley, in one spin–orbit branch, 0.06 eV higher). Here k is in the reciprocal axes of the conventional cell. Valleys with a barrier of under 15 meV between them count as one. Where the coupling parts the spins, a valley that is named for a point may lie beside it. Where two bands cross, the interpolation can make the crossing look like a valley.", "The sums count the calculated bands' states within 1.2 eV of the band edges, with BoltzTraP2's limit on the Fermi function's argument (fd._FD_XMAX) set to 60. For the second set, our script finds the mean squared velocity at each energy in bins of 0.005 meV, on up to eight randomly shifted k-meshes.", "BoltzTraP2 interpolated the bands from 2,458 k-points that symmetry leaves distinct, and misses further points near the edges by about 1 meV. The crystal's lattice planes lie up to 8.1 Å apart, so each k-point near a band edge was put on a line of 16 across the zone, at right angles to those planes. As a check, the sums were repeated with lines of half as many, and with a Fourier series that is smoother from one line to the next, each time with other random shifts. That changes the given tables of Seebeck coefficients and conductivities by 5% or less, with a coefficient's size taken as at least 86 μV/K and at most 500. Any that it changes by over 5%, or doesn't give, is null, as is an axis's coefficient wherever its conductivity is. So is any mass or power factor that rests on one, or itself changes by over 10%, or whose best doping isn't settled.", "The values without an axis are for grains of all orientations side by side. In so low a symmetry the axes are the conductivity's principal ones, which are found anew at each doping and temperature. It can conduct under 5% as well along the second and along the third as it does at best, so the coefficient there is of little use."]}, "run_times": {"this_property": ["r²SCAN single point (14 atoms, 30 k-points): 14 s on 4 vCPUs (AMD EPYC).", "r²SCAN single point (14 atoms, 120 k-points): 9 s on 16 vCPUs (AMD EPYC).", "r²SCAN single point with band energies (14 atoms, 30 k-points, bands at 75 k-points): 16 s on 16 vCPUs (AMD EPYC).", "r²SCAN single point with band energies (14 atoms, 30 k-points, bands at 20 k-points): 19 s on 4 vCPUs (AMD EPYC).", "r²SCAN+SOC single point with band energies, 3 runs (14 atoms, 30 k-points): from 41 s (bands at 39 k-points) to 2.4 min (bands at 260 k-points) on 16 vCPUs (AMD EPYC), summing to 4.1 min.", "r²SCAN+SOC single point with band energies, 9 runs (14 atoms, 30 k-points): from 2.2 min (bands at 229 k-points) to 3.1 min (bands at 230 k-points) on 16 vCPUs (Intel Xeon), summing to 25 min.", "BoltzTraP2, band interpolation and Boltzmann transport, 3 runs (14 atoms, 28 bands): from 29 s (1,234 irreducible k-points) to 46 s (2,458 irreducible k-points) on 4 vCPUs (Intel Xeon), summing to 1.9 min.", "BoltzTraP2, band interpolation and search for valleys (14 atoms, 28 bands, 399 irreducible k-points): 3 s on 4 vCPUs (Intel Xeon).", "Together these used 8.1 vCPU-hours."]}}